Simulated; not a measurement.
{"formula": "MoFeB", "space_group": "Pnma", "property": "relaxed structure and formation energy", "method": {"name": "r²SCAN", "program": "dft", "known_error": "On magnetic metals in our tests, it missed measured formation enthalpies by 0.08 eV per atom and volumes by 2% on average. Its competing phases and elements may have used any of our builds. Put on one zero, their energies agreed within 0.13 meV per atom in nine of ten, but about one magnetic run in fifty ended in another state."}, "notes": ["A learned potential took the relaxation's first steps, and DFT finished it. No distortion of lower symmetry was looked for, except any that an order of spins or orbitals brings, so the crystal may be unstable against one.", "The hull is built from a list of measured and predicted phases of these elements, in the same method. Most of those were relaxed by a learned potential and then loosely by DFT, which in a few left the potential's cell as it was.", "In our tests the cohesive energies of 22 transition metals missed by 0.4 eV per atom on average, and a compound carries its elements' errors in proportion.", "The states at the Fermi level are averaged over about 0.1 eV.", "The formation energy is relative to bcc Mo, ferromagnetic bcc Fe and α-rhombohedral B.", "Our list of phases has no other structure of this formula, so none was compared.", "r²SCAN puts the magnetic metals Cr, Fe and Co too low in energy beside many of their compounds, so one that has been made can seem unstable, most of all where that element is among its competing phases. In our tests, the formation energies of CoSb, Co₂P, Zr₂Co, HfCo₂, FeGe, FeSi and Cr₃Si lay about 0.1 to 0.2 eV per atom above measured ones, but those of Pt's alloys with Cr or Fe (CrPt₃, FePt, FePt₃ and Fe₃Pt) lay about as far below.", "r²SCAN can give a metal moments that are too large, or that the real one lacks, and can choose the wrong order."], "caution": "Some of these results are doubtful; see the notes after them.", "values": {"formation_energy_eV_per_atom": -0.333, "energy_above_hull_meV_per_atom": 44, "cohesive_energy_eV_per_atom": 5.83, "band_gap_eV": 0.0, "states_at_fermi_level_per_eV_per_atom": 0.5, "unenhanced_sommerfeld_coefficient_mJ_per_K2_per_mol_of_atoms": 1.17, "density_g_per_cm3": 8.57, "volume_Å3_per_atom": 10.5, "magnetic_order": "antiferromagnetic", "kind_of_order_is_decided_in_this_method": true, "net_moment_μB_per_formula_unit": 0.0, "dimensions_of_bonding": 3, "is_polar": false, "nearest_neighbours_Å": {"Fe–B": 2.13, "Mo–B": 2.34}, "neighbours": {"Mo": "5 B (2 at 2.34, 2 at 2.39 and 1 at 2.50 Å), 6 Fe at 2.59 to 2.77 Å and 6 Mo (2 at 2.82, 2 at 3.12 and 2 at 3.13 Å)", "Fe": "4 B (2 at 2.13, 1 at 2.24 and 1 at 2.26 Å), 2 Fe at 2.39 Å and 6 Mo at 2.59 to 2.77 Å [FeB₄ tetrahedron, angles 94 to 121°]", "B": "4 Fe (2 at 2.13, 1 at 2.24 and 1 at 2.26 Å) and 5 Mo (2 at 2.34, 2 at 2.39 and 1 at 2.50 Å)"}, "lowest_mixture_of_other_formulas": [{"formula": "Mo2FeB2", "space_group": "P4/mbm", "share_of_atoms": 0.833, "formation_energy_eV_per_atom": -0.451, "structure_is_from": "the Materials Project"}, {"formula": "Fe", "share_of_atoms": 0.167}], "energy_above_that_mixture_meV_per_atom": 44}, "structure": {"cell": {"a": 5.832, "b": 3.123, "c": 6.916}, "sites": [["Mo", "4c", 0.0316, 0.25, 0.1676], ["Fe", "4c", 0.1401, 0.25, 0.5572], ["B", "4c", 0.264, 0.25, 0.8643]], "relaxed_in": "r²SCAN", "before_relaxation": {"source": "a calculated one, made by putting other elements into a structure from the Materials Project or the Crystallography Open Database and relaxing it with the learned potential PET-OMat", "space_group": "Pnma", "cell": {"a": 5.844, "b": 3.132, "c": 6.856}, "sites": [["Mo", "4c", 0.0279, 0.25, 0.1719], ["Fe", "4c", 0.1425, 0.25, 0.5564], ["B", "4c", 0.2648, 0.25, 0.8644]]}}, "notes_on_the_results": {"notes": ["The relaxed crystal is itself among the listed phases, one built by analogy with a form of WFeB.", "In its magnetic order, a distortion strains the crystal by up to 0.4% and shifts atoms by up to 0.02 Å, which is averaged out in the structure that is given."]}, "run_times": {"relaxation_and_ground_state": ["The learned potential PET-OMat, first guess at the structure, which DFT may not use (12 atoms): 9 s on 4 vCPUs (Intel Xeon).", "r²SCAN single point, 26 runs: from 7 s (12 atoms, 72 k-points, spin-polarised) to 2.1 min (24 atoms, 200 k-points, spin-polarised, light settings) on 4 vCPUs, summing to 21 min.", "r²SCAN single point, 4 runs (spin-polarised, light settings): from 7 s (12 atoms, 360 k-points) to 23 s (24 atoms, 216 k-points) on 16 vCPUs (AMD EPYC), summing to 49 s.", "r²SCAN single point (24 atoms, 216 k-points, spin-polarised, light settings): 3 s on one H100 GPU.", "r²SCAN relaxation (12 atoms, 320 k-points, spin-polarised, 8 steps): 5 s on one H100 GPU.", "r²SCAN relaxation (24 atoms, 144 k-points, spin-polarised, 6 steps): 16 s on 16 vCPUs (AMD EPYC 9R45).", "r²SCAN relaxation, 2 runs (12 atoms, 288 k-points, spin-polarised, 7 steps): 46 to 58 s each on 4 vCPUs.", "r²SCAN single point with band energies (24 atoms, 396 k-points, bands at 252 k-points, spin-polarised): 80 s on 16 vCPUs (AMD EPYC).", "Together these used 2.1 vCPU-hours and 8 s of an H100."]}}